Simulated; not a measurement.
{"material": "amorphous SiO₂/largely crystalline HfO₂ with an oxide layer of 50% Ba and 50% Mg, at 10.9×10¹⁴ cations/cm²", "family": "thinner and thicker dipole layers between amorphous silica and largely crystalline hafnia", "design": {"dopant": "Ba", "codopant": "Mg", "share": 50, "cations": 12}, "added_cations_1e14_per_cm2": {"Ba": 5.44, "Mg": 5.44}, "method": "Learned potentials made this structure. NEP89 quenched the two films, and PET-MAD relaxed them, and then, with every mass set to 25 u, melted the middle of the stack at 5000 K, held it at 3200 K for 4.5 ps, cooled it to 1400 K in 9 ps and then to 100 K, and relaxed it. r²SCAN at 500 eV (PAW, Γ point, dipole correction) then relaxed it for up to 12 steps, towards 0.12 eV/Å. Atoms tagged 0 stayed where the potentials put them, and those tagged 2 moved as one body. The undoped stacks' and crystalline oxides' values were calculated beforehand in the DFT code, with the same PAW files. A threshold shift is the vacuum step of a blank, which is the same stack with a layer of HfO₂, less this stack's. The blank's layer has as many cations as this one. What HSE06 adds to the blank is taken from a blank with eight. No cell was tested for whether bonds still join the silica to the hafnia.", "check_against_measurements": "At this dose the method failed its check. With La, Al and Y, mean shifts from the blank were 0.37 V off, where predicting no shift gives 0.29, though the three came out in the measured order. From the stack with no layer, which wasn't the check's zero, they were 0.20 V off. The measured values were interpolated or scaled from other doses, and the other elements and quantities are unchecked at this one. No measured shift was compared for Ba. Measured with Mg alone, in other stacks: −0.2 V (Ritzenthaler et al., ICICDT 2015) and −0.5 V (Sato et al., VLSI Symposium 2008), both at unknown doses.", "limits": "There is no silicon channel, gate metal or fixed charge, and the layer was put at the interface by hand. The potentials have no explicit long-range electrostatics. PET-MAD's energies favour large dipoles more than r²SCAN's do, so it probably exaggerates differences between layers. The slab's free faces can set its gap. The melt's height is fixed by an assumed volume for each oxide, which the added thickness mostly repeats.", "note": "This is one small glass. Its step scatters from glass to glass by 0.6 to 1.2 V, depending on the layer, so only the mean of many is a prediction. A state's shares are as the DFT code divides it among the atoms, and another division would give other shares.", "zero_of_the_shifts": "The blank only adds HfO₂ to HfO₂, which should shift nothing, yet its vacuum step lies 0.41 ± 0.05 V from that of the stack with no layer, for an unknown cause. So the zero of these shifts is unsure by about that much, and those from the blank were mostly more negative than the measured ones.", "threshold_shift_of_all_cells_V": {"mean": -1.386, "standard_error": 0.094, "cells": 127, "mean_from_the_stack_with_no_layer": -0.976}, "r2SCAN": {"vacuum_step_hafnia_less_silica_eV": -1.329, "slab_gap_eV": 3.997, "highest_filled_state_shares": {"O": 0.94, "Si": 0.03, "Hf": 0.0, "Ba": 0.0, "Mg": 0.02}, "lowest_empty_state_shares": {"O": 0.43, "Si": 0.0, "Hf": 0.52, "Ba": 0.04, "Mg": 0.0}, "threshold_shift_V": -0.476, "largest_force_left_eV_per_angstrom": 0.12, "dopants": {"Ba": {"effective_coordination_number": 5.99, "oxygen_bond_angstrom": 2.739, "share_of_its_oxygens_on_Si": 0.65, "share_of_its_oxygens_on_Hf": 0.52}, "Mg": {"effective_coordination_number": 3.8, "oxygen_bond_angstrom": 1.967, "share_of_its_oxygens_on_Si": 0.75, "share_of_its_oxygens_on_Hf": 0.25}}, "Si_O_Si_bridges": 38, "oxygens_on_one_Si": 20, "O_O_bonds": 0}, "structure_from_the_learned_potentials": {"cell_angstrom": [10.5, 10.5, 30.0], "elements": "O O Si O O O O Si O O O Si O O O Si O Si Si O O O O O O O Si O Si Si O O O Si O O Si O Si O Si O O O O Si O O Si O Si O O O O Si O O Si O O Si Si O O Si Si O Si Si O O O O Hf O O O O O O O O O Hf Hf O Hf Hf O O Hf O Hf O O O Hf O Hf Hf O O O O O O Hf Hf O O O Hf Hf O O Hf O Hf O O Hf O O O Hf O O O O Hf Hf O Hf O O O Hf O O O O Hf Hf O Ba Ba Mg Ba O O O Mg O O Ba O O Mg Mg Ba O Mg Ba O O Mg O", "tags": "100010011000011001001011001001101010111110011001111100111000010011110011221211122212221211122112112121212221221112121211222212211112221121112121111111111111111111111111", "positions_angstrom": [[6.51, 9.05, 9.95], [10.329, 9.98, 5.46], [3.38, 1.358, 6.163], [6.757, 5.049, 8.357], [0.79, 9.566, 9.956], [6.169, 8.656, 5.66], [4.841, 9.188, 7.842], [5.268, 10.003, 14.699], [8.656, 6.211, 13.468], [3.032, 5.545, 5.235], [8.821, 7.913, 5.536], [7.364, 7.682, 6.203], [7.902, 3.769, 6.388], [8.346, 7.23, 10.316], [3.373, 1.772, 10.47], [0.332, 0.782, 6.278], [10.494, 8.426, 7.568], [4.271, 2.01, 9.167], [10.331, 9.633, 8.657], [9.469, 2.91, 8.384], [5.996, 2.172, 11.946], [4.723, 3.605, 8.984], [4.676, 6.254, 9.724], [5.408, 0.809, 9.34], [10.488, 4.592, 6.68], [1.016, 7.548, 5.269], [10.258, 3.453, 9.733], [3.54, 8.05, 5.897], [9.413, 3.357, 6.823], [5.176, 7.861, 13.56], [10.37, 1.672, 13.07], [0.295, 0.471, 7.882], [0.432, 2.193, 10.404], [10.304, 8.426, 5.938], [4.177, 8.666, 14.66], [1.853, 0.997, 5.842], [3.934, 7.394, 10.692], [9.743, 4.014, 14.534], [4.52, 5.19, 14.326], [10.155, 7.103, 15.488], [1.444, 1.309, 13.273], [9.912, 2.078, 5.956], [6.963, 6.157, 5.899], [6.386, 4.665, 10.918], [0.893, 4.563, 9.157], [3.625, 4.202, 6.001], [1.872, 6.428, 7.4], [3.986, 8.978, 10.184], [7.823, 8.316, 9.312], [4.836, 4.46, 15.742], [5.58, 4.908, 9.479], [4.501, 0.822, 14.265], [3.558, 1.579, 7.77], [3.666, 2.724, 5.311], [7.464, 4.085, 13.155], [5.179, 9.695, 9.317], [6.216, 10.066, 16.001], [4.324, 0.111, 5.696], [2.386, 6.914, 5.916], [5.187, 4.408, 6.368], [7.48, 7.823, 7.802], [9.642, 7.496, 13.998], [4.714, 9.126, 6.241], [2.556, 3.998, 7.224], [2.428, 7.07, 11.046], [6.172, 3.706, 12.273], [8.347, 4.802, 14.342], [4.822, 4.219, 13.032], [6.7, 4.818, 6.745], [1.29, 4.928, 7.636], [9.452, 4.29, 10.837], [8.804, 9.64, 9.188], [6.393, 5.712, 24.701], [1.143, 8.466, 22.94], [4.815, 5.54, 20.532], [1.135, 5.739, 22.749], [3.014, 5.687, 14.35], [2.613, 8.87, 17.684], [9.764, 6.39, 20.086], [4.647, 8.468, 22.929], [4.645, 0.493, 22.744], [6.393, 0.462, 24.696], [8.149, 1.269, 14.601], [2.89, 5.714, 24.695], [9.896, 9.586, 23.238], [8.141, 1.749, 24.333], [2.959, 4.833, 21.129], [8.142, 6.998, 24.331], [1.37, 1.727, 20.599], [6.664, 1.659, 20.551], [3.31, 1.901, 20.5], [4.643, 1.751, 24.327], [4.642, 3.217, 22.938], [4.794, 0.61, 20.642], [6.356, 4.303, 21.149], [9.893, 8.151, 24.765], [8.91, 8.928, 14.009], [8.007, 3.289, 20.49], [6.391, 8.154, 24.752], [8.453, 7.467, 20.922], [4.643, 7.003, 24.322], [1.102, 0.517, 19.073], [6.391, 2.904, 24.762], [9.466, 1.672, 20.276], [1.139, 3.214, 22.938], [9.89, 5.709, 24.701], [8.149, 8.463, 22.94], [9.955, 1.182, 18.091], [9.888, 4.333, 23.231], [9.889, 2.902, 24.758], [8.068, 0.586, 18.416], [6.069, 7.041, 17.579], [8.095, 0.059, 20.416], [2.889, 4.334, 23.231], [9.847, 0.146, 16.398], [2.896, 8.153, 24.752], [6.01, 8.215, 19.082], [9.896, 0.461, 24.71], [0.999, 5.214, 20.556], [3.058, 9.753, 21.025], [2.89, 2.903, 24.758], [2.896, 9.586, 23.227], [8.148, 0.488, 22.753], [4.644, 5.738, 22.745], [9.591, 9.32, 21.164], [1.141, 1.75, 24.33], [2.897, 0.462, 24.694], [7.643, 4.889, 15.793], [5.183, 10.162, 18.867], [7.976, 8.66, 19.352], [6.258, 4.304, 17.346], [6.393, 4.335, 23.232], [8.139, 3.21, 22.938], [1.14, 7.0, 24.329], [10.237, 2.759, 16.98], [1.651, 6.656, 19.301], [8.14, 5.738, 22.749], [2.442, 8.492, 19.526], [4.83, 4.815, 18.686], [6.369, 9.632, 21.16], [1.138, 0.491, 22.749], [6.541, 6.844, 20.539], [6.399, 9.586, 23.227], [9.866, 1.991, 15.049], [7.826, 4.029, 18.674], [3.674, 6.646, 16.951], [9.755, 5.424, 17.394], [6.312, 0.705, 17.606], [1.362, 4.928, 12.379], [9.738, 4.186, 21.215], [6.158, 9.198, 13.506], [4.801, 7.426, 12.077], [8.187, 10.0, 15.44], [5.724, 2.461, 17.267], [0.392, 7.563, 12.963], [1.404, 9.083, 15.419], [4.156, 7.443, 19.742], [5.586, 6.473, 14.281], [4.12, 1.705, 12.419], [1.282, 8.58, 11.578], [8.217, 0.537, 12.07], [2.467, 2.53, 13.048], [8.267, 5.658, 11.342], [3.357, 2.325, 16.238], [1.389, 1.11, 14.923], [1.842, 10.494, 12.379], [1.666, 0.796, 10.443], [1.123, 3.438, 19.631]]}, "structure_after_r2SCAN": {"cell_angstrom": [10.5, 10.5, 30.0], "elements": "O O Si O O O O Si O O O Si O O O Si O Si Si O O O O O O O Si O Si Si O O O Si O O Si O Si O Si O O O O Si O O Si O Si O O O O Si O O Si O O Si Si O O Si Si O Si Si O O O O Hf O O O O O O O O O Hf Hf O Hf Hf O O Hf O Hf O O O Hf O Hf Hf O O O O O O Hf Hf O O O Hf Hf O O Hf O Hf O O Hf O O O Hf O O O O Hf Hf O Hf O O O Hf O O O O Hf Hf O Ba Ba Mg Ba O O O Mg O O Ba O O Mg Mg Ba O Mg Ba O O Mg O", "tags": "100010011000011001001011001001101010111110011001111100111000010011110011221211122212221211122112112121212221221112121211222212211112221121112121111111111111111111111111", "positions_angstrom": [[6.5, 9.065, 9.941], [10.329, 9.98, 5.46], [3.38, 1.358, 6.163], [6.757, 5.049, 8.357], [0.789, 9.551, 9.935], [6.169, 8.656, 5.66], [4.841, 9.188, 7.842], [5.182, 9.939, 14.532], [8.609, 6.059, 13.354], [3.032, 5.545, 5.235], [8.821, 7.913, 5.536], [7.364, 7.682, 6.203], [7.902, 3.769, 6.388], [8.326, 7.249, 10.31], [3.339, 1.764, 10.428], [0.332, 0.782, 6.278], [10.494, 8.426, 7.568], [4.274, 2.013, 9.158], [10.331, 9.633, 8.657], [9.469, 2.91, 8.384], [5.884, 2.153, 11.808], [4.723, 3.605, 8.984], [4.638, 6.266, 9.592], [5.407, 0.812, 9.328], [10.488, 4.592, 6.68], [1.016, 7.548, 5.269], [10.257, 3.461, 9.719], [3.54, 8.05, 5.897], [9.413, 3.357, 6.823], [5.133, 7.812, 13.408], [10.262, 1.478, 12.948], [0.295, 0.471, 7.882], [0.503, 2.248, 10.39], [10.304, 8.426, 5.938], [4.097, 8.617, 14.456], [1.853, 0.997, 5.842], [3.88, 7.377, 10.58], [9.646, 3.85, 14.44], [4.454, 5.213, 14.18], [10.114, 6.931, 15.364], [1.348, 1.212, 13.186], [9.912, 2.078, 5.956], [6.963, 6.157, 5.899], [6.34, 4.691, 10.889], [0.879, 4.589, 9.154], [3.625, 4.202, 6.001], [1.872, 6.428, 7.4], [3.956, 8.983, 10.15], [7.815, 8.331, 9.301], [4.725, 4.447, 15.58], [5.557, 4.924, 9.443], [4.446, 0.776, 14.104], [3.558, 1.579, 7.77], [3.666, 2.724, 5.311], [7.35, 3.945, 13.116], [5.162, 9.702, 9.311], [6.088, 9.956, 15.857], [4.324, 0.111, 5.696], [2.386, 6.914, 5.916], [5.187, 4.408, 6.368], [7.48, 7.823, 7.802], [9.565, 7.356, 13.897], [4.714, 9.126, 6.241], [2.556, 3.998, 7.224], [2.381, 7.039, 10.929], [6.078, 3.67, 12.187], [8.272, 4.673, 14.244], [4.706, 4.195, 12.908], [6.7, 4.818, 6.745], [1.29, 4.928, 7.636], [9.422, 4.284, 10.807], [8.799, 9.651, 9.178], [6.186, 5.549, 24.476], [0.936, 8.303, 22.716], [4.607, 5.404, 20.326], [0.927, 5.576, 22.524], [2.958, 5.747, 14.205], [2.464, 8.718, 17.513], [9.533, 6.24, 19.886], [4.44, 8.305, 22.704], [4.438, 0.33, 22.519], [6.186, 0.299, 24.472], [8.017, 1.1, 14.495], [2.683, 5.551, 24.47], [9.688, 9.423, 23.013], [7.934, 1.586, 24.109], [2.741, 4.69, 20.913], [7.935, 6.835, 24.106], [1.149, 1.581, 20.449], [6.464, 1.502, 20.311], [3.085, 1.747, 20.365], [4.436, 1.588, 24.102], [4.434, 3.054, 22.713], [4.588, 0.472, 20.428], [6.16, 4.152, 20.934], [9.686, 7.988, 24.541], [8.774, 8.749, 13.937], [7.81, 3.14, 20.283], [6.184, 7.99, 24.528], [8.21, 7.315, 20.69], [4.435, 6.84, 24.097], [0.922, 0.272, 18.988], [6.183, 2.74, 24.537], [9.271, 1.504, 20.076], [0.932, 3.051, 22.713], [9.683, 5.546, 24.476], [7.942, 8.3, 22.716], [9.817, 0.977, 17.93], [9.681, 4.17, 23.006], [9.682, 2.738, 24.534], [7.905, 0.437, 18.183], [5.761, 6.849, 17.378], [7.874, -0.105, 20.18], [2.682, 4.171, 23.006], [9.761, -0.046, 16.241], [2.689, 7.99, 24.527], [5.737, 8.066, 18.846], [9.689, 0.298, 24.485], [0.797, 5.067, 20.347], [2.89, 9.579, 20.822], [2.683, 2.739, 24.533], [2.689, 9.422, 23.002], [7.941, 0.324, 22.528], [4.437, 5.575, 22.52], [9.365, 9.153, 20.936], [0.934, 1.586, 24.105], [2.69, 0.298, 24.47], [7.56, 4.812, 15.684], [4.99, 10.055, 18.652], [7.718, 8.508, 19.116], [6.112, 4.252, 17.18], [6.186, 4.171, 23.007], [7.932, 3.047, 22.713], [0.932, 6.837, 24.105], [10.085, 2.568, 16.85], [1.405, 6.503, 19.048], [7.933, 5.574, 22.524], [2.17, 8.375, 19.336], [4.6, 4.631, 18.507], [6.15, 9.478, 20.942], [0.931, 0.328, 22.524], [6.302, 6.696, 20.299], [6.192, 9.423, 23.002], [9.735, 1.818, 14.922], [7.665, 3.939, 18.502], [3.306, 6.354, 16.898], [9.692, 5.219, 17.242], [6.136, 0.63, 17.428], [1.31, 4.881, 12.258], [9.552, 4.02, 20.994], [6.091, 9.167, 13.333], [4.772, 7.338, 11.938], [8.065, 9.83, 15.364], [5.607, 2.401, 17.041], [0.309, 7.488, 12.86], [1.341, 8.953, 15.222], [3.899, 7.286, 19.548], [5.578, 6.434, 14.121], [4.021, 1.69, 12.335], [1.245, 8.526, 11.519], [8.038, 0.369, 11.986], [2.351, 2.469, 13.024], [8.228, 5.648, 11.285], [3.28, 2.286, 15.93], [1.283, 0.99, 14.826], [1.837, 10.428, 12.302], [1.65, 0.78, 10.379], [0.929, 3.28, 19.424]]}, "run_times": ["melt and quench of 2 cells with the learned potential PET-MAD, 64 runs (168 atoms): 2,081 to 5,093 s each on 4 vCPUs (AMD EPYC, Intel Xeon).", "r²SCAN relaxation, 127 runs (168 atoms): 87 to 958 s each on 16 vCPUs (AMD EPYC, Intel Xeon).", "HSE06 single point, 4 runs (168 atoms): 447 to 773 s each on 16 vCPUs (AMD EPYC, Intel Xeon)."]}